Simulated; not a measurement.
{"formula": "KNa3F4", "space_group": "Cmmm", "property": "band gap", "method": {"name": "HSE06, without phonons or spin–orbit coupling, but for the values that name the coupling", "program": "dft"}, "values": {"band_gap_eV": 8.22, "gap_type": "direct", "valence_top_at": "Γ", "conduction_bottom_at": "Γ", "least_direct_gap_eV": 8.22, "band_gap_with_spin_orbit_eV": 8.21}, "structure": {"cell": {"a": 6.826, "b": 9.613, "c": 3.376}, "sites": [["K", "2a", 0, 0, 0], ["Na", "2b", 0.5, 0, 0], ["Na", "4f", 0.25, 0.25, 0.5], ["F", "4h", 0.2742, 0, 0.5], ["F", "4i", 0, 0.2612, 0]], "relaxed_in": "r²SCAN", "starting_structure": "a calculated one from the Alexandria database"}, "ground_state": {"method": "r²SCAN", "program": "dft", "energy_above_hull_meV_per_atom": 47, "band_gap_eV": 6.87, "magnetic_order": "none"}, "notes_on_the_results": {"notes": ["The gap with spin–orbit coupling is HSE06's, less the 0.01 eV that the coupling takes from the gap in r²SCAN on this structure."], "on_the_method": {"known_error": "In our tests on 19 halides to which it gave over 6 eV, HSE06 was 2 eV narrower than the measured gap on average."}}, "run_times": {"this_property": ["HSE06 single point with band energies (8 atoms, 54 k-points, bands at 4 k-points): 11 s on 16 vCPUs (Intel Xeon).", "r²SCAN+SOC single point with band energies (8 atoms, 105 k-points, with a search for the band edges over many further k-points): 11 s on 16 vCPUs (AMD EPYC).", "Together these used 5.9 vCPU-minutes.", "Of these, the runs added for a study of the band edges with spin–orbit coupling (methods run: r²SCAN+SOC) used 2.9 vCPU-minutes.", "A calculation may also rest on runs that weren't added for it."]}}